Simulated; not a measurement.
{"series": "Responses to fields and strains: AlN with n In on cation sites, in a cell of 48 formula units, with the dopants filling whole columns along c, stress-free", "what_changes": "the number n", "about": "These values are gathered from the members' own records, and the series may have further members that aren't given here. A pair of members is compared in the methods that have both. The methods disagree on it if two put it in opposite orders, each by more than any stated margin, and it's otherwise too close to tell if one is within that margin. Signs are counted likewise. A percentage is null where the mean size is within the margin. Agreement between methods doesn't show that they're right.", "quantities": [{"quantity": "the wurtzite phase's static permittivity along c", "methods_and_checks": ["DFT, for one domain at 0 K, from structures that the learned potential PET-MAD proposed. Each functional has its own relaxations. Against measurements, the static permittivity of stress-free cells in r²SCAN+rVV10 had errors of −35 to +15% (9 values) in AlN and its alloys."], "members": [{"member": "n = 0 (Al48N48)", "r²SCAN+rVV10": 9.15, "r²SCAN": 9.17, "PBEsol": 9.79, "LDA": 9.53, "HSE06": 9.15}, {"member": "n = 4 (Al44In4N48)", "r²SCAN+rVV10": 9.48, "r²SCAN": 9.51, "PBEsol": 10.12, "LDA": 9.83, "HSE06": 9.42}, {"member": "n = 8 (Al40In8N48)", "r²SCAN+rVV10": 9.89, "r²SCAN": 9.93, "PBEsol": 10.53, "LDA": 10.21, "HSE06": 9.78}, {"member": "n = 12 (Al36In12N48)", "r²SCAN+rVV10": 10.15, "r²SCAN": 10.2, "PBEsol": 10.81, "LDA": 10.46, "HSE06": 9.99}], "agreement": {"margin": 0.05, "all methods": {"on_each_member's_sign": {"agree": 4, "disagree": 0}, "on_each_pair's_order": {"agree": 6, "disagree": 0}}, "r²SCAN against r²SCAN+rVV10": {"on_each_member's_sign": {"agree": 4, "disagree": 0}, "on_each_pair's_order": {"agree": 6, "disagree": 0}, "mean_difference": 0.035, "mean_absolute_difference_as_percent_of_the_mean_size": 0.4, "mean_absolute_difference_in_changes_between_members_as_percent_of_their_mean_size": 2.9}, "PBEsol against r²SCAN+rVV10": {"on_each_member's_sign": {"agree": 4, "disagree": 0}, "on_each_pair's_order": {"agree": 6, "disagree": 0}, "mean_difference": 0.645, "mean_absolute_difference_as_percent_of_the_mean_size": 6.7, "mean_absolute_difference_in_changes_between_members_as_percent_of_their_mean_size": 1.8}, "LDA against r²SCAN+rVV10": {"on_each_member's_sign": {"agree": 4, "disagree": 0}, "on_each_pair's_order": {"agree": 6, "disagree": 0}, "mean_difference": 0.34, "mean_absolute_difference_as_percent_of_the_mean_size": 3.5, "mean_absolute_difference_in_changes_between_members_as_percent_of_their_mean_size": 7.0}, "HSE06 against r²SCAN+rVV10": {"on_each_member's_sign": {"agree": 4, "disagree": 0}, "on_each_pair's_order": {"agree": 6, "disagree": 0}, "mean_difference": -0.0825, "mean_absolute_difference_as_percent_of_the_mean_size": 0.9, "mean_absolute_difference_in_changes_between_members_as_percent_of_their_mean_size": 15.5}}}, {"quantity": "the wurtzite phase's e33, in C/m²", "methods_and_checks": ["DFT, for one domain at 0 K, from structures that the learned potential PET-MAD proposed. Each functional has its own relaxations. Against measurements, the constants e of stress-free cells in r²SCAN+rVV10 had errors of −13 to +24% (14 values) in AlN and its alloys."], "members": [{"member": "n = 0 (Al48N48)", "r²SCAN+rVV10": 1.51, "r²SCAN": 1.46, "PBEsol": 1.59, "LDA": 1.64, "HSE06": 1.53}, {"member": "n = 4 (Al44In4N48)", "r²SCAN+rVV10": 1.44, "r²SCAN": 1.39, "PBEsol": 1.49, "LDA": 1.54, "HSE06": 1.44}, {"member": "n = 8 (Al40In8N48)", "r²SCAN+rVV10": 1.44, "r²SCAN": 1.39, "PBEsol": 1.46, "LDA": 1.51, "HSE06": 1.43}, {"member": "n = 12 (Al36In12N48)", "r²SCAN+rVV10": 1.39, "r²SCAN": 1.34, "PBEsol": 1.39, "LDA": 1.44, "HSE06": 1.36}], "agreement": {"margin": 0.015, "all methods": {"on_each_member's_sign": {"agree": 4, "disagree": 0}, "on_each_pair's_order": {"agree": 5, "disagree": 0, "too_close_to_tell": 1}}, "r²SCAN against r²SCAN+rVV10": {"on_each_member's_sign": {"agree": 4, "disagree": 0}, "on_each_pair's_order": {"agree": 5, "disagree": 0, "too_close_to_tell": 1}, "mean_difference": -0.05, "mean_absolute_difference_as_percent_of_the_mean_size": 3.5, "mean_absolute_difference_in_changes_between_members_as_percent_of_their_mean_size": 0.0}, "PBEsol against r²SCAN+rVV10": {"on_each_member's_sign": {"agree": 4, "disagree": 0}, "on_each_pair's_order": {"agree": 5, "disagree": 0, "too_close_to_tell": 1}, "mean_difference": 0.0375, "mean_absolute_difference_as_percent_of_the_mean_size": 2.6, "mean_absolute_difference_in_changes_between_members_as_percent_of_their_mean_size": 75.0}, "LDA against r²SCAN+rVV10": {"on_each_member's_sign": {"agree": 4, "disagree": 0}, "on_each_pair's_order": {"agree": 5, "disagree": 0, "too_close_to_tell": 1}, "mean_difference": 0.0875, "mean_absolute_difference_as_percent_of_the_mean_size": 6.1, "mean_absolute_difference_in_changes_between_members_as_percent_of_their_mean_size": 75.0}, "HSE06 against r²SCAN+rVV10": {"on_each_member's_sign": {"agree": 4, "disagree": 0}, "on_each_pair's_order": {"agree": 5, "disagree": 0, "too_close_to_tell": 1}, "mean_difference": -0.005, "mean_absolute_difference_as_percent_of_the_mean_size": 1.0, "mean_absolute_difference_in_changes_between_members_as_percent_of_their_mean_size": 44.4}}}, {"quantity": "the wurtzite phase's d33 with its plane clamped, in pm/V", "methods_and_checks": ["DFT, for one domain at 0 K, from structures that the learned potential PET-MAD proposed. Each functional has its own relaxations. Against measurements, the constants d of stress-free cells in r²SCAN+rVV10 had errors of −22 to +28% (9 values) in AlN and its alloys."], "members": [{"member": "n = 0 (Al48N48)", "r²SCAN+rVV10": 3.92, "r²SCAN": 3.81, "PBEsol": 4.48, "LDA": 4.43, "HSE06": 4.02}, {"member": "n = 4 (Al44In4N48)", "r²SCAN+rVV10": 3.82, "r²SCAN": 3.71, "PBEsol": 4.26, "LDA": 4.22, "HSE06": 3.86}, {"member": "n = 8 (Al40In8N48)", "r²SCAN+rVV10": 4.0, "r²SCAN": 3.87, "PBEsol": 4.33, "LDA": 4.28, "HSE06": 3.97}, {"member": "n = 12 (Al36In12N48)", "r²SCAN+rVV10": 4.03, "r²SCAN": 3.9, "PBEsol": 4.29, "LDA": 4.22, "HSE06": 3.94}], "agreement": {"margin": 0.05, "all methods": {"on_each_member's_sign": {"agree": 4, "disagree": 0}, "on_each_pair's_order": {"agree": 2, "disagree": 2, "too_close_to_tell": 2}}, "r²SCAN against r²SCAN+rVV10": {"on_each_member's_sign": {"agree": 4, "disagree": 0}, "on_each_pair's_order": {"agree": 5, "disagree": 0, "too_close_to_tell": 1}, "mean_difference": -0.12, "mean_absolute_difference_as_percent_of_the_mean_size": 3.0, "mean_absolute_difference_in_changes_between_members_as_percent_of_their_mean_size": 11.3}, "PBEsol against r²SCAN+rVV10": {"on_each_member's_sign": {"agree": 4, "disagree": 0}, "on_each_pair's_order": {"agree": 2, "disagree": 2, "too_close_to_tell": 2}, "mean_difference": 0.398, "mean_absolute_difference_as_percent_of_the_mean_size": 10.1, "mean_absolute_difference_in_changes_between_members_as_percent_of_their_mean_size": 142.3}, "LDA against r²SCAN+rVV10": {"on_each_member's_sign": {"agree": 4, "disagree": 0}, "on_each_pair's_order": {"agree": 2, "disagree": 2, "too_close_to_tell": 2}, "mean_difference": 0.345, "mean_absolute_difference_as_percent_of_the_mean_size": 8.8, "mean_absolute_difference_in_changes_between_members_as_percent_of_their_mean_size": 152.1}, "HSE06 against r²SCAN+rVV10": {"on_each_member's_sign": {"agree": 4, "disagree": 0}, "on_each_pair's_order": {"agree": 3, "disagree": 1, "too_close_to_tell": 2}, "mean_difference": 0.005, "mean_absolute_difference_as_percent_of_the_mean_size": 1.6, "mean_absolute_difference_in_changes_between_members_as_percent_of_their_mean_size": 90.1}}}, {"quantity": "the wurtzite phase's thickness coupling kt², in %", "methods_and_checks": ["DFT, for one domain at 0 K, from structures that the learned potential PET-MAD proposed. Each functional has its own relaxations. Against measurements, the coupling of stress-free cells in r²SCAN+rVV10 had errors of −4 to +94% (7 values) in AlN and its alloys."], "members": [{"member": "n = 0 (Al48N48)", "r²SCAN+rVV10": 6.8, "r²SCAN": 6.4, "PBEsol": 7.6, "LDA": 7.9, "HSE06": 7.1}, {"member": "n = 4 (Al44In4N48)", "r²SCAN+rVV10": 6.1, "r²SCAN": 5.8, "PBEsol": 6.6, "LDA": 7.0, "HSE06": 6.3}, {"member": "n = 8 (Al40In8N48)", "r²SCAN+rVV10": 6.2, "r²SCAN": 5.8, "PBEsol": 6.3, "LDA": 6.7, "HSE06": 6.1}, {"member": "n = 12 (Al36In12N48)", "r²SCAN+rVV10": 5.9, "r²SCAN": 5.5, "PBEsol": 5.9, "LDA": 6.2, "HSE06": 5.7}], "agreement": {"margin": 0.15, "all methods": {"on_each_member's_sign": {"agree": 4, "disagree": 0}, "on_each_pair's_order": {"agree": 5, "disagree": 0, "too_close_to_tell": 1}}, "r²SCAN against r²SCAN+rVV10": {"on_each_member's_sign": {"agree": 4, "disagree": 0}, "on_each_pair's_order": {"agree": 5, "disagree": 0, "too_close_to_tell": 1}, "mean_difference": -0.375, "mean_absolute_difference_as_percent_of_the_mean_size": 6.0, "mean_absolute_difference_in_changes_between_members_as_percent_of_their_mean_size": 10.7}, "PBEsol against r²SCAN+rVV10": {"on_each_member's_sign": {"agree": 4, "disagree": 0}, "on_each_pair's_order": {"agree": 5, "disagree": 0, "too_close_to_tell": 1}, "mean_difference": 0.35, "mean_absolute_difference_as_percent_of_the_mean_size": 5.6, "mean_absolute_difference_in_changes_between_members_as_percent_of_their_mean_size": 100.0}, "LDA against r²SCAN+rVV10": {"on_each_member's_sign": {"agree": 4, "disagree": 0}, "on_each_pair's_order": {"agree": 5, "disagree": 0, "too_close_to_tell": 1}, "mean_difference": 0.7, "mean_absolute_difference_as_percent_of_the_mean_size": 11.2, "mean_absolute_difference_in_changes_between_members_as_percent_of_their_mean_size": 100.0}, "HSE06 against r²SCAN+rVV10": {"on_each_member's_sign": {"agree": 4, "disagree": 0}, "on_each_pair's_order": {"agree": 5, "disagree": 0, "too_close_to_tell": 1}, "mean_difference": 0.05, "mean_absolute_difference_as_percent_of_the_mean_size": 3.2, "mean_absolute_difference_in_changes_between_members_as_percent_of_their_mean_size": 64.3}}}, {"quantity": "the wurtzite phase's C33, in GPa", "methods_and_checks": ["DFT, for one domain at 0 K, from structures that the learned potential PET-MAD proposed. Each functional has its own relaxations. Against measurements, the stiffness of stress-free cells in r²SCAN+rVV10 had errors of −16 to +14% (19 values) in AlN and its alloys."], "members": [{"member": "n = 0 (Al48N48)", "r²SCAN+rVV10": 384.0, "r²SCAN": 384.0, "PBEsol": 354.0, "LDA": 371.0, "HSE06": 381.0}, {"member": "n = 4 (Al44In4N48)", "r²SCAN+rVV10": 376.0, "r²SCAN": 375.0, "PBEsol": 349.0, "LDA": 366.0, "HSE06": 374.0}, {"member": "n = 8 (Al40In8N48)", "r²SCAN+rVV10": 360.0, "r²SCAN": 359.0, "PBEsol": 337.0, "LDA": 354.0, "HSE06": 360.0}, {"member": "n = 12 (Al36In12N48)", "r²SCAN+rVV10": 345.0, "r²SCAN": 343.0, "PBEsol": 324.0, "LDA": 342.0, "HSE06": 346.0}], "agreement": {"margin": 1.5, "all methods": {"on_each_member's_sign": {"agree": 4, "disagree": 0}, "on_each_pair's_order": {"agree": 6, "disagree": 0}}, "r²SCAN against r²SCAN+rVV10": {"on_each_member's_sign": {"agree": 4, "disagree": 0}, "on_each_pair's_order": {"agree": 6, "disagree": 0}, "mean_difference": -1.0, "mean_absolute_difference_as_percent_of_the_mean_size": 0.3, "mean_absolute_difference_in_changes_between_members_as_percent_of_their_mean_size": 4.5}, "PBEsol against r²SCAN+rVV10": {"on_each_member's_sign": {"agree": 4, "disagree": 0}, "on_each_pair's_order": {"agree": 6, "disagree": 0}, "mean_difference": -25.2, "mean_absolute_difference_as_percent_of_the_mean_size": 6.9, "mean_absolute_difference_in_changes_between_members_as_percent_of_their_mean_size": 23.3}, "LDA against r²SCAN+rVV10": {"on_each_member's_sign": {"agree": 4, "disagree": 0}, "on_each_pair's_order": {"agree": 6, "disagree": 0}, "mean_difference": -8.0, "mean_absolute_difference_as_percent_of_the_mean_size": 2.2, "mean_absolute_difference_in_changes_between_members_as_percent_of_their_mean_size": 25.6}, "HSE06 against r²SCAN+rVV10": {"on_each_member's_sign": {"agree": 4, "disagree": 0}, "on_each_pair's_order": {"agree": 6, "disagree": 0}, "mean_difference": -1.0, "mean_absolute_difference_as_percent_of_the_mean_size": 0.4, "mean_absolute_difference_in_changes_between_members_as_percent_of_their_mean_size": 10.5}}}]}